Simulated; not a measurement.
{"series": "F at the O vacancy of amorphous Al₂O₃ in a stack of amorphous Al₂O₃ on β-Ga₂O₃(-201), by its depth at interface 1, β-Ga₂O₃(-201) under amorphous Al₂O₃", "what_changes": "its depth, and with it the local bonds and strain, which differ from site to site", "about": "These values are gathered from the members' own records, and the series may have further members that aren't given here. A pair of members is compared in the methods that have both. The methods disagree on it if two put it in opposite orders, each by more than any stated margin, and it's otherwise too close to tell if one is within that margin. Signs are counted likewise. A percentage is null where the mean size is within the margin. Agreement between methods doesn't show that they're right.", "quantities": [{"quantity": "the binding energy against the free atoms or radicals, in eV, with the Fermi level at mid-gap in β-Ga₂O₃", "methods_and_checks": ["Plane-wave PAW DFT, with waves that fade out about a cutoff of 510 eV and end at 561, the one k-point (¼, ¼, ¼) and 0.01 eV of Gaussian smearing. The meta-GGA r²SCAN and the screened hybrid HSE06 each relaxed all the atoms, at a fixed lattice. The learned potential PET-MAD proposed the forms. Each defect is in its lowest held charge, and a group such as OH is whole unless a note says otherwise. A layer's band edges are calculated apart, in the same functional on a k-mesh, and lined up by the potential at its inner atoms. They are the bulk material's, and lack a thin layer's confinement, though a monolayer's are those of the lone sheet. A crystal's have r²SCAN's shift from spin–orbit coupling, which nothing else has, and a glass's lie in the tails of its bands. Against 10 measured activation energies of H₂'s reaction with dangling bonds and of the H's loss, with zero-point terms, HSE06 was 0.35 eV off on average (16% of their size). That missed our marks, but beat predicting no change between like cases. The others' mean misses were: HISS 0.36 eV (17%), r²SCAN 0.39 eV (18%). At the Si and Ge of a channel, its barriers counted from H₂ in the gas were on average 0.33 eV too low (21%), and its energies to free an H atom 0.48 eV too high (18%). Some of the measured barriers count from H₂ dissolved in the oxide, which could move that first error by 0.1 eV (6%) either way. Those are all in Si, SiGe, SiC or SiO₂, and no other material's, passivant's or step's energy was checked. r²SCAN's anharmonic X–H stretches were on average 2.6% from 12 measured ones, some of them on free surfaces. That failed our check, as it did no better between like cases than predicting no change. Against 10 measured levels of dangling bonds at Si and SiC under SiO₂, HSE06 was 0.58 eV off on average (28% of the gap). That failed our check, as it did no better between like cases than predicting no change. On Si its +1/0 levels were on average 0.31 eV too low (28%), and its 0/−1 levels 0.13 eV too high (12%). On SiC those of a C adatom over a second-layer C, which may not be the measured centre, were 2.01 eV too high (62%). Against 46 measured levels of main-group defects in bulk crystals, placed in the middle of such stacks' channels, HSE06 gave a value for 43, and was 0.13 eV off on average (7% of the gap). That missed our marks, but beat predicting no change between like cases. Against 24 measured levels of transition metals placed likewise, HSE06 was 0.18 eV off on average (13% of the gap). That passed our check. Against 9 measured levels in insulators, which are less surely assigned, HSE06 gave a value for 7, and was 0.54 eV off on average (8% of the insulator's calculated gap), mostly too low. That missed our marks, but beat predicting no change between like cases. Against 36 measured valence offsets at insulators, HSE06 was 0.73 eV off on average (36% of their size), mostly too low. That missed our marks, but beat predicting no change between like cases. HSE06's isotropic hyperfine couplings were a median of 22% from 9 measured ones. That missed our marks, but beat predicting no change between like cases. For amorphous Al₂O₃ on β-Ga₂O₃(-201), the HSE06 barrier for holes from β-Ga₂O₃ into amorphous Al₂O₃, as a mean over its interfaces, is 0.77 eV (14% of the latter layer's calculated gap) under the median of 3 laboratories' measurements, which span 0.8 eV. On amorphous Al₂O₃ on β-Ga₂O₃(-201): The Al₂O₃ has partly ordered, following the crystal, with its O in five planes, so it is no true glass, though its band edges are taken as the glass's."], "members": [{"member": "at a depth of 1.1 Å (O253, which was bonded to three Al)", "note": "At mid-gap HSE06 has the charge +2 when bare, and +1 with the passivant.", "HSE06": 5.45, "HISS": 5.56, "r²SCAN": 6.09}, {"member": "at a depth of 1.4 Å (O264, which was bonded to three Al)", "note": "At mid-gap HSE06 has the charge +2 when bare, and +1 with the passivant.", "HSE06": 5.4, "HISS": 5.44, "r²SCAN": 6.08}, {"member": "at a depth of 3.1 Å (O211, which was bonded to three Al)", "note": "At mid-gap HSE06 has the charge +2 when bare, and +1 with the passivant.", "HSE06": 4.22, "HISS": 4.19, "r²SCAN": 4.89}, {"member": "at a depth of 5.0 Å (O270, which was bonded to three Al)", "note": "At mid-gap HSE06 has the charge +2 when bare, and +1 with the passivant.", "HSE06": 4.14, "HISS": 4.19, "r²SCAN": 4.73}], "agreement": {"margin": 0.05, "all methods": {"on_each_member's_sign": {"agree": 4, "disagree": 0}, "on_each_pair's_order": {"agree": 4, "disagree": 0, "too_close_to_tell": 2}}, "HISS against HSE06": {"on_each_member's_sign": {"agree": 4, "disagree": 0}, "on_each_pair's_order": {"agree": 4, "disagree": 0, "too_close_to_tell": 2}, "mean_difference": 0.0425, "mean_absolute_difference_as_percent_of_the_mean_size": 1.2, "mean_absolute_difference_in_changes_between_members_as_percent_of_their_mean_size": 8.4}, "r²SCAN against HSE06": {"on_each_member's_sign": {"agree": 4, "disagree": 0}, "on_each_pair's_order": {"agree": 5, "disagree": 0, "too_close_to_tell": 1}, "mean_difference": 0.645, "mean_absolute_difference_as_percent_of_the_mean_size": 13.4, "mean_absolute_difference_in_changes_between_members_as_percent_of_their_mean_size": 5.9}}}, {"quantity": "the energy that passivation takes up, in eV, with atoms exchanged with their elements and the Fermi level at mid-gap in β-Ga₂O₃", "methods_and_checks": ["Plane-wave PAW DFT, with waves that fade out about a cutoff of 510 eV and end at 561, the one k-point (¼, ¼, ¼) and 0.01 eV of Gaussian smearing. The meta-GGA r²SCAN and the screened hybrid HSE06 each relaxed all the atoms, at a fixed lattice. The learned potential PET-MAD proposed the forms. Each defect is in its lowest held charge, and a group such as OH is whole unless a note says otherwise. A layer's band edges are calculated apart, in the same functional on a k-mesh, and lined up by the potential at its inner atoms. They are the bulk material's, and lack a thin layer's confinement, though a monolayer's are those of the lone sheet. A crystal's have r²SCAN's shift from spin–orbit coupling, which nothing else has, and a glass's lie in the tails of its bands. Against 10 measured activation energies of H₂'s reaction with dangling bonds and of the H's loss, with zero-point terms, HSE06 was 0.35 eV off on average (16% of their size). That missed our marks, but beat predicting no change between like cases. The others' mean misses were: HISS 0.36 eV (17%), r²SCAN 0.39 eV (18%). At the Si and Ge of a channel, its barriers counted from H₂ in the gas were on average 0.33 eV too low (21%), and its energies to free an H atom 0.48 eV too high (18%). Some of the measured barriers count from H₂ dissolved in the oxide, which could move that first error by 0.1 eV (6%) either way. Those are all in Si, SiGe, SiC or SiO₂, and no other material's, passivant's or step's energy was checked. r²SCAN's anharmonic X–H stretches were on average 2.6% from 12 measured ones, some of them on free surfaces. That failed our check, as it did no better between like cases than predicting no change. Against 10 measured levels of dangling bonds at Si and SiC under SiO₂, HSE06 was 0.58 eV off on average (28% of the gap). That failed our check, as it did no better between like cases than predicting no change. On Si its +1/0 levels were on average 0.31 eV too low (28%), and its 0/−1 levels 0.13 eV too high (12%). On SiC those of a C adatom over a second-layer C, which may not be the measured centre, were 2.01 eV too high (62%). Against 46 measured levels of main-group defects in bulk crystals, placed in the middle of such stacks' channels, HSE06 gave a value for 43, and was 0.13 eV off on average (7% of the gap). That missed our marks, but beat predicting no change between like cases. Against 24 measured levels of transition metals placed likewise, HSE06 was 0.18 eV off on average (13% of the gap). That passed our check. Against 9 measured levels in insulators, which are less surely assigned, HSE06 gave a value for 7, and was 0.54 eV off on average (8% of the insulator's calculated gap), mostly too low. That missed our marks, but beat predicting no change between like cases. Against 36 measured valence offsets at insulators, HSE06 was 0.73 eV off on average (36% of their size), mostly too low. That missed our marks, but beat predicting no change between like cases. HSE06's isotropic hyperfine couplings were a median of 22% from 9 measured ones. That missed our marks, but beat predicting no change between like cases. For amorphous Al₂O₃ on β-Ga₂O₃(-201), the HSE06 barrier for holes from β-Ga₂O₃ into amorphous Al₂O₃, as a mean over its interfaces, is 0.77 eV (14% of the latter layer's calculated gap) under the median of 3 laboratories' measurements, which span 0.8 eV. On amorphous Al₂O₃ on β-Ga₂O₃(-201): The Al₂O₃ has partly ordered, following the crystal, with its O in five planes, so it is no true glass, though its band edges are taken as the glass's."], "members": [{"member": "at a depth of 1.1 Å (O253, which was bonded to three Al)", "note": "At mid-gap HSE06 has the charge +2 when bare, and +1 with the passivant.", "HSE06": -4.67, "HISS": -4.92, "r²SCAN": -5.24}, {"member": "at a depth of 1.4 Å (O264, which was bonded to three Al)", "note": "At mid-gap HSE06 has the charge +2 when bare, and +1 with the passivant.", "HSE06": -4.63, "HISS": -4.79, "r²SCAN": -5.22}, {"member": "at a depth of 3.1 Å (O211, which was bonded to three Al)", "note": "At mid-gap HSE06 has the charge +2 when bare, and +1 with the passivant.", "HSE06": -3.44, "HISS": -3.54, "r²SCAN": -4.04}, {"member": "at a depth of 5.0 Å (O270, which was bonded to three Al)", "note": "At mid-gap HSE06 has the charge +2 when bare, and +1 with the passivant.", "HSE06": -3.36, "HISS": -3.55, "r²SCAN": -3.88}], "agreement": {"margin": 0.05, "all methods": {"on_each_member's_sign": {"agree": 4, "disagree": 0}, "on_each_pair's_order": {"agree": 4, "disagree": 0, "too_close_to_tell": 2}}, "HISS against HSE06": {"on_each_member's_sign": {"agree": 4, "disagree": 0}, "on_each_pair's_order": {"agree": 4, "disagree": 0, "too_close_to_tell": 2}, "mean_difference": -0.175, "mean_absolute_difference_as_percent_of_the_mean_size": 4.3, "mean_absolute_difference_in_changes_between_members_as_percent_of_their_mean_size": 9.4}, "r²SCAN against HSE06": {"on_each_member's_sign": {"agree": 4, "disagree": 0}, "on_each_pair's_order": {"agree": 5, "disagree": 0, "too_close_to_tell": 1}, "mean_difference": -0.57, "mean_absolute_difference_as_percent_of_the_mean_size": 14.2, "mean_absolute_difference_in_changes_between_members_as_percent_of_their_mean_size": 5.1}}}]}